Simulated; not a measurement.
{"formula": "YV6Sn2Ge4", "space_group": "P6/mmm", "property": "relaxed structure and formation energy", "method": {"name": "r²SCAN", "program": "dft", "known_error": "On alloys and other crystals with few anions or none in our tests, it missed measured formation enthalpies by 0.05 eV per atom and volumes by 1.5% on average. Its competing phases and elements may have used any of our builds. Put on one zero, their energies agreed within 0.13 meV per atom in nine of ten, but about one magnetic run in fifty ended in another state."}, "notes": ["A learned potential took the relaxation's first steps, and DFT finished it. No distortion of lower symmetry was looked for, except any that an order of spins or orbitals brings, so the crystal may be unstable against one.", "The values with spin–orbit coupling rest on a further run, with no atom moved. All the others leave it out.", "The hull is built from a list of measured and predicted phases of these elements, in the same method. Most of those were relaxed by a learned potential and then loosely by DFT, which in a few left the potential's cell as it was.", "In our tests the cohesive energies of 22 transition metals missed by 0.4 eV per atom on average, and a compound carries its elements' errors in proportion.", "The states at the Fermi level are averaged over about 0.1 eV.", "A label such as Ge1 counts that element's sites, in the structure's order.", "Our list of phases has no other structure of this formula, so none was compared.", "r²SCAN puts grey tin, the reference for Sn, about 0.1 eV per atom too far below white tin, the metal (against the real difference in Mehl et al., arXiv:2010.07168). So a metal's formation energy can be about 0.1 eV too high for each Sn atom, as our fit to measured intermetallics also finds, with a wide scatter. That changes its energy above the hull only where elemental Sn is a competing phase."], "structure": {"cell": {"a": 5.248, "c": 8.977}, "sites": [["Y", "1a", 0, 0, 0], ["V", "6i", 0.5, 0, 0.239], ["Sn", "2d", "1/3", "2/3", 0.5], ["Ge", "2c", "1/3", "2/3", 0], ["Ge", "2e", 0, 0, 0.311]], "relaxed_in": "r²SCAN", "before_relaxation": {"source": "a calculated one from the Open Quantum Materials Database", "space_group": "P6/mmm", "cell": {"a": 5.27, "c": 8.92}, "sites": [["Y", "1a", 0, 0, 0], ["V", "6i", 0.5, 0, 0.2386], ["Sn", "2d", "1/3", "2/3", 0.5], ["Ge", "2c", "1/3", "2/3", 0], ["Ge", "2e", 0, 0, 0.3216]]}}, "values": {"formation_energy_eV_per_atom": -0.392, "energy_above_hull_meV_per_atom": 71, "cohesive_energy_eV_per_atom": 4.56, "band_gap_eV": 0.0, "states_at_fermi_level_per_eV_per_atom": 0.26, "unenhanced_sommerfeld_coefficient_mJ_per_K2_per_mol_of_atoms": 0.62, "density_g_per_cm3": 7.16, "volume_Å3_per_atom": 16.47, "magnetic_order": "none", "formation_energy_with_spin_orbit_eV_per_atom": -0.392, "band_gap_with_spin_orbit_eV": 0.0, "states_at_fermi_level_with_spin_orbit_per_eV_per_atom": 0.26, "dimensions_of_bonding": 3, "is_polar": false, "nearest_neighbours_Å": {"V–V": 2.62, "V–Ge": 2.63, "V–Sn": 2.79, "Y–Ge": 2.79}, "neighbours": {"Y": "8 Ge (2 at 2.79 and 6 at 3.03 Å) and 12 V at 3.39 Å", "V": "4 V at 2.62 Å, 4 Ge (2 at 2.63 and 2 at 2.70 Å), 2 Sn at 2.79 Å and 2 Y at 3.39 Å [distorted icosahedron]", "Sn": "6 V at 2.79 Å, 3 Sn at 3.03 Å and 6 Ge at 3.47 Å", "Ge1": "6 V at 2.63 Å, 3 Ge at 3.03 Å and 3 Y at 3.03 Å", "Ge2": "6 V at 2.70 Å, 1 Y at 2.79 Å, 1 Ge at 3.39 Å and 6 Sn at 3.47 Å"}, "lowest_mixture_of_other_formulas": [{"formula": "V5Ge3", "space_group": "I4/mcm", "share_of_atoms": 0.739, "formation_energy_eV_per_atom": -0.422, "structure_is_from": "the Materials Project"}, {"formula": "Y2Sn5", "space_group": "Pmmn", "share_of_atoms": 0.162, "formation_energy_eV_per_atom": -0.549, "structure_is_by_analogy": true}, {"formula": "YSnGe", "space_group": "Cmcm", "share_of_atoms": 0.092, "formation_energy_eV_per_atom": -0.679, "structure_is_from": "the Materials Project"}, {"formula": "Sn", "share_of_atoms": 0.008}], "energy_above_that_mixture_meV_per_atom": 71}, "notes_on_the_results": {"notes": ["The formation energy is relative to hcp Y (ferromagnetic in r²SCAN, unlike the real metal; the moments lower that metal by about 40 meV per Y atom), bcc V, grey Sn and diamond Ge.", "No lower state came from starting with parallel spins."]}, "run_times": {"relaxation_and_ground_state": ["The learned potential PET-OMat, first guess at the structure, which DFT may not use (13 atoms): 8 s on 4 vCPUs (Intel Xeon).", "r²SCAN single point, 5 runs (13 atoms): from 15 s (196 k-points, light settings) to 37 s (196 k-points, spin-polarised, light settings) on 4 vCPUs (Intel Xeon), summing to 2.4 min.", "r²SCAN relaxation (13 atoms, 196 k-points, 6 steps): 9 s on 16 vCPUs (Intel Xeon).", "r²SCAN single point with band energies (13 atoms, 320 k-points, bands at 125 k-points): 16 s on 16 vCPUs (Intel Xeon).", "r²SCAN single point with density of states (13 atoms, 144 k-points, 1,152-point k-mesh for the density of states): 9 s on 16 vCPUs (Intel Xeon).", "r²SCAN+SOC single point with density of states (13 atoms, 144 k-points, 1,152-point k-mesh for the density of states): 34 s on 16 vCPUs (Intel Xeon).", "Together these used 28 vCPU-minutes."]}}